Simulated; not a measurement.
{"formula": "SrPt3Sn2", "space_group": "P6/mmm", "property": "electric field gradients and quadrupole couplings", "method": {"name": "r²SCAN", "program": "dft", "known_error": "These runs use's own PAW data, which differ from the ground state's."}, "notes": ["The gradients are for atoms at rest. Vzz is the tensor's principal value of largest size. A coupling is the size of eQVzz/h, for the isotope's tabulated quadrupole moment Q (Stone, IAEA, INDC(NDS)-0833, 2021).", "Spin–orbit coupling is left out, which can move the gradients at and beside Pt and Sn. In our tests it moved some heavy elements' by next to nothing, and Bi's in Bi₂Se₃ by over half.", "We haven't compared a gradient at Pt with measurement, so the known error doesn't cover it."], "caution": "Some of these results are doubtful; see the notes after them.", "structure": {"cell": {"a": 5.927, "c": 4.199}, "sites": [["Sr", "1a", 0, 0, 0], ["Pt", "3g", 0.5, 0, 0.5], ["Sn", "2c", "1/3", "2/3", 0]], "relaxed_in": "r²SCAN", "starting_structure": "a calculated one from the Alexandria database"}, "values": {"sites": {"Sr": {"Vzz_1e21_V_per_m2": 0.57, "asymmetry": 0.0, "isotope": "87Sr", "quadrupole_coupling_size_MHz": 4.17, "highest_NQR_line_MHz": 0.695}, "Pt": {"Vzz_1e21_V_per_m2": 1.63, "asymmetry": 0.85, "Vzz_axis": "at right angles to c"}, "Sn": {"Vzz_1e21_V_per_m2": -15.0, "asymmetry": 0.0}}}, "ground_state": {"method": "r²SCAN", "program": "dft", "energy_above_hull_meV_per_atom": 125, "magnetic_order": "none"}, "notes_on_the_results": {"notes": ["At Pt, a coarser mesh of k-points changes the gradient by 11%.", "By Löwdin's projections in the DFT code, Pt's d orbitals hold 9.10 electrons, and dxy + dx²−y² − (dxz + dyz)/2 − dz² is +0.11, with z along the axis of Vzz. These counts move charge from anions to cations, so they compare only between sites with like neighbours, and to about 0.03 electron. A positive imbalance makes Vzz more positive, but uneven p orbitals, which aren't counted, often outweigh it.", "The gradient at Pt is what is left of large parts that cancel.", "At Sr and Sn, a coarser mesh of k-points may change the gradient by up to a quarter, or by 0.04 × 10²¹ V/m² where it is small.", "Where the asymmetry is near 1, Vzz's sign and axis say little."]}, "run_times": {"this_property": ["r²SCAN single point with electric field gradients (6 atoms, 3,920 k-points): 29 s on 4 vCPUs (Intel Xeon).", "r²SCAN single point with electric field gradients on a coarser k-mesh as a check (6 atoms, 1,815 k-points): 25 s on 4 vCPUs (Intel Xeon).", "r²SCAN single point (6 atoms, 972 k-points): 26 s on 4 vCPUs (Intel Xeon).", "Together these used 5.3 vCPU-minutes."]}}